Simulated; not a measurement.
{"material": "amorphous SiO₂/largely crystalline HfO₂ with an oxide layer of 75% V and 25% Lu", "family": "dipole layers between amorphous silica and largely crystalline hafnia", "design": {"dopant": "Lu", "codopant": "V", "share": 75}, "added_cations_1e14_per_cm2": {"Lu": 1.81, "V": 5.44}, "method": "Learned potentials made this structure. NEP89 quenched the two films, and PET-MAD relaxed them, and then, with every mass set to 25 u, melted the middle of the stack at 5000 K, held it at 3200 K for 4.5 ps, cooled it to 1400 K in 9 ps and then to 100 K, and relaxed it. r²SCAN at 500 eV (PAW, Γ point, dipole correction) then relaxed it for up to 12 steps, towards 0.12 eV/Å. Atoms tagged 0 stayed where the potentials put them, and those tagged 2 moved as one body. The undoped stacks' and crystalline oxides' values were calculated beforehand in the DFT code, with the same PAW files. A threshold shift is the vacuum step of a blank, which is the same stack with a layer of HfO₂, less this stack's.", "check_against_measurements": "This method missed its check: for six elements, differences between mean shifts were 0.32 V off, where 0.25 was allowed and predicting no change gives 0.44. That supports a large change's direction, and not its size. The other quantities are unchecked. No measured shift was compared for Lu. No measured shift was compared for V.", "limits": "There is no silicon channel, gate metal or fixed charge, and the layer was put at the interface by hand. The potentials have no explicit long-range electrostatics. PET-MAD's energies favour large dipoles more than r²SCAN's do, so it probably exaggerates differences between layers. The slab's free faces can set its gap. The melt's height is fixed by an assumed volume for each oxide, which the added thickness mostly repeats.", "note": "This is one small glass. Its step scatters from glass to glass by 0.6 to 1.2 V, depending on the layer, so only the mean of many is a prediction. A state's shares are as the DFT code divides it among the atoms, and another division would give other shares.", "zero_of_the_shifts": "The blank only adds HfO₂ to HfO₂, which should shift nothing, yet its vacuum step lies 0.26 ± 0.05 V from that of the stack with no layer, for an unknown cause. So the zero of these shifts is unsure by about that much, and those from the blank were mostly more negative than the measured ones. This layer's mean shift is negative from the blank and positive from the stack with no layer, so the calculation doesn't show which way it moves a threshold.", "threshold_shift_of_all_cells_V": {"mean": -0.112, "standard_error": 0.066, "cells": 127, "mean_from_the_stack_with_no_layer": 0.15}, "r2SCAN": {"vacuum_step_hafnia_less_silica_eV": -0.986, "slab_gap_eV": 2.152, "highest_filled_state_shares": {"Si": 0.0, "O": 0.95, "Hf": 0.05, "V": 0.0, "Lu": 0.0}, "lowest_empty_state_shares": {"Si": 0.01, "O": 0.28, "Hf": 0.0, "V": 0.7, "Lu": 0.01}, "threshold_shift_V": -0.931, "largest_force_left_eV_per_angstrom": 0.077, "dopants": {"Lu": {"effective_coordination_number": 4.79, "oxygen_bond_angstrom": 2.167, "share_of_its_oxygens_on_Si": 0.0, "share_of_its_oxygens_on_Hf": 0.4}, "V": {"effective_coordination_number": 3.78, "oxygen_bond_angstrom": 1.702, "share_of_its_oxygens_on_Si": 0.1, "share_of_its_oxygens_on_Hf": 0.3}}, "Si_O_Si_bridges": 47, "oxygens_on_one_Si": 2, "O_O_bonds": 0}, "structure_from_the_learned_potentials": {"cell_angstrom": [10.5, 10.5, 30.0], "elements": "Si Si O O Si O Si O O O O O Si O O O Si O O O O Si O O Si O O O O O Si O O O O O O Si O O Si O O O Si O O O O O O Si O Si O O O Si O Si Si O Si Si Si Si Si O Si O Si O O O O Hf O Hf O O Hf O O Hf Hf Hf O Hf Hf O Hf O O O O O O O O Hf Hf O O O Hf Hf O Hf O O O O O Hf O O Hf Hf O O O Hf O O O O O Hf O O O Hf Hf O O O O Hf Hf Hf O O O O V Lu V O O O V Lu O O O V V O V O O O O O O O O O O O", "tags": "11101100101010010100111100111001100011101110011100100000011110100000011022212222111112112111122221212221221222112112221111211121112221221121212111111111111111111111111111", "positions_angstrom": [[9.678, 7.526, 11.757], [10.009, 4.642, 11.434], [9.376, 7.642, 10.164], [8.092, 8.083, 7.874], [0.217, 2.89, 9.175], [8.342, 7.68, 12.671], [3.524, 4.917, 7.899], [3.116, 3.634, 6.955], [1.977, 9.529, 10.491], [4.098, 6.416, 5.407], [4.056, 3.214, 11.483], [0.769, 2.7, 5.978], [1.368, 9.726, 11.984], [2.774, 8.664, 6.377], [2.64, 6.227, 7.54], [7.634, 1.339, 9.829], [5.498, 5.743, 6.039], [0.213, 4.32, 9.974], [1.29, 6.825, 5.451], [4.812, 10.078, 5.971], [4.404, 8.423, 10.318], [4.444, 4.591, 10.695], [10.45, 6.105, 11.976], [3.968, 0.483, 10.968], [6.309, 0.128, 6.165], [5.06, 5.32, 7.546], [5.658, 8.03, 12.648], [4.322, 5.996, 11.504], [3.41, 4.632, 9.461], [6.863, 2.955, 7.609], [2.055, 2.389, 6.934], [5.167, 2.035, 9.36], [2.508, 9.194, 13.047], [10.346, 6.828, 7.792], [1.585, 2.335, 8.492], [8.13, 5.674, 8.887], [6.84, 2.171, 18.917], [7.475, 0.963, 11.416], [6.128, 1.753, 11.852], [6.619, 6.899, 5.983], [10.282, 1.815, 11.861], [10.359, 1.748, 10.244], [6.601, 6.858, 10.57], [3.594, 10.123, 8.406], [2.75, 7.057, 6.146], [8.37, 4.753, 11.274], [6.003, 4.421, 10.217], [7.267, 9.899, 11.79], [6.418, 1.572, 5.406], [9.166, 7.465, 5.551], [8.764, 1.434, 12.235], [3.431, 10.082, 6.8], [10.021, 4.987, 6.041], [7.791, 7.989, 6.266], [2.642, 0.963, 6.436], [6.151, 4.342, 5.432], [6.517, 0.387, 7.75], [5.204, 7.354, 11.249], [0.112, 8.758, 12.178], [3.513, 9.753, 9.99], [4.799, 1.864, 10.937], [9.66, 3.036, 7.961], [7.283, 5.406, 10.243], [9.029, 7.041, 8.713], [10.364, 6.546, 6.181], [6.956, 3.012, 5.975], [6.589, 1.735, 8.636], [8.534, 3.008, 5.579], [9.867, 3.431, 6.386], [9.695, 4.922, 14.521], [7.12, 8.724, 12.912], [7.341, 9.453, 5.713], [5.97, 7.404, 24.588], [8.363, 9.152, 22.581], [3.163, 0.403, 24.535], [5.622, 3.843, 19.29], [5.642, 2.153, 22.777], [9.78, 0.399, 23.066], [5.97, 0.404, 24.588], [3.113, 9.154, 22.578], [0.242, 7.425, 19.392], [5.661, 4.114, 17.214], [1.442, 9.048, 18.864], [2.948, 2.213, 20.388], [0.166, 3.986, 19.028], [7.114, 9.152, 24.165], [1.719, 7.4, 20.78], [8.201, 2.158, 20.46], [4.528, 7.403, 23.061], [4.221, 9.145, 18.909], [2.891, 9.205, 20.388], [1.73, 3.917, 20.444], [6.704, 9.096, 18.931], [5.642, 5.652, 22.776], [3.112, 2.154, 22.579], [0.721, 0.4, 24.591], [3.112, 5.656, 22.579], [9.524, 0.434, 14.61], [8.411, 3.904, 24.54], [8.105, 5.655, 20.491], [1.866, 5.65, 24.166], [5.97, 3.904, 24.59], [0.391, 9.152, 22.778], [1.822, 2.636, 18.221], [7.115, 5.652, 24.166], [1.866, 2.151, 24.166], [1.131, 2.155, 15.416], [7.115, 2.152, 24.166], [0.72, 3.901, 24.594], [3.161, 3.903, 24.534], [4.26, 3.928, 20.915], [4.25, 7.418, 20.886], [8.362, 2.154, 22.582], [5.544, 7.436, 19.257], [1.539, 5.921, 18.653], [3.162, 7.403, 24.537], [9.778, 7.401, 23.066], [4.529, 3.904, 23.062], [4.251, 9.396, 15.343], [7.019, 3.888, 20.756], [4.355, 2.137, 18.993], [2.826, 5.669, 20.482], [0.39, 5.651, 22.779], [6.989, 0.407, 20.666], [5.21, 6.973, 17.041], [9.488, 7.408, 20.993], [0.39, 2.151, 22.781], [5.627, 0.399, 19.142], [4.265, 0.385, 20.875], [9.501, 0.311, 20.902], [0.722, 7.401, 24.591], [1.867, 9.15, 24.165], [9.778, 3.9, 23.067], [7.815, 3.195, 15.509], [8.412, 7.403, 24.541], [8.412, 0.402, 24.539], [6.959, 7.392, 20.774], [8.053, 9.125, 20.495], [4.53, 0.404, 23.063], [0.119, 0.204, 19.144], [5.641, 9.154, 22.775], [9.515, 3.955, 20.881], [8.362, 5.655, 22.581], [2.581, 4.475, 16.175], [8.965, 4.441, 15.845], [5.742, 2.944, 15.415], [2.311, 2.854, 16.541], [1.759, 0.569, 20.331], [0.907, 0.746, 12.372], [3.762, 2.144, 16.184], [2.696, 8.905, 14.767], [3.035, 6.23, 17.122], [2.493, 7.37, 15.336], [6.042, 0.323, 16.884], [7.906, 5.876, 16.398], [5.818, 10.222, 15.338], [0.232, 0.632, 15.61], [1.473, 9.798, 15.499], [6.206, 5.648, 16.481], [9.436, 9.02, 19.007], [10.14, 4.039, 17.07], [5.699, 5.138, 14.975], [4.118, 5.657, 18.953], [5.65, 1.039, 14.375], [10.484, 3.362, 12.332], [9.525, 5.754, 19.045], [10.185, 0.469, 17.183], [7.024, 9.207, 14.477], [6.684, 5.68, 18.966], [9.774, 2.142, 19.154]]}, "structure_after_r2SCAN": {"cell_angstrom": [10.5, 10.5, 30.0], "elements": "Si Si O O Si O Si O O O O O Si O O O Si O O O O Si O O Si O O O O O Si O O O O O O Si O O Si O O O Si O O O O O O Si O Si O O O Si O Si Si O Si Si Si Si Si O Si O Si O O O O Hf O Hf O O Hf O O Hf Hf Hf O Hf Hf O Hf O O O O O O O O Hf Hf O O O Hf Hf O Hf O O O O O Hf O O Hf Hf O O O Hf O O O O O Hf O O O Hf Hf O O O O Hf Hf Hf O O O O V Lu V O O O V Lu O O O V V O V O O O O O O O O O O O", "tags": "11101100101010010100111100111001100011101110011100100000011110100000011022212222111112112111122221212221221222112112221111211121112221221121212111111111111111111111111111", "positions_angstrom": [[9.687, 7.514, 11.76], [10.005, 4.627, 11.439], [9.382, 7.631, 10.166], [8.092, 8.083, 7.874], [0.216, 2.884, 9.175], [8.352, 7.681, 12.674], [3.524, 4.917, 7.899], [3.116, 3.634, 6.955], [1.972, 9.515, 10.47], [4.098, 6.416, 5.407], [4.068, 3.206, 11.474], [0.769, 2.7, 5.978], [1.378, 9.714, 11.968], [2.774, 8.664, 6.377], [2.64, 6.227, 7.54], [7.648, 1.354, 9.813], [5.498, 5.743, 6.039], [0.211, 4.308, 9.981], [1.29, 6.825, 5.451], [4.812, 10.078, 5.971], [4.409, 8.418, 10.318], [4.448, 4.589, 10.693], [10.448, 6.09, 11.977], [3.956, 0.477, 10.961], [6.309, 0.128, 6.165], [5.06, 5.32, 7.546], [5.675, 8.036, 12.644], [4.332, 5.992, 11.51], [3.412, 4.634, 9.462], [6.863, 2.955, 7.609], [2.055, 2.389, 6.934], [5.165, 2.026, 9.353], [2.543, 9.203, 13.012], [10.346, 6.828, 7.792], [1.585, 2.335, 8.492], [8.13, 5.674, 8.887], [6.874, 2.313, 18.933], [7.48, 0.942, 11.387], [6.13, 1.718, 11.83], [6.619, 6.899, 5.983], [10.28, 1.795, 11.854], [10.357, 1.737, 10.236], [6.602, 6.853, 10.567], [3.594, 10.123, 8.406], [2.75, 7.057, 6.146], [8.367, 4.744, 11.271], [6.003, 4.418, 10.21], [7.282, 9.868, 11.715], [6.418, 1.572, 5.406], [9.166, 7.465, 5.551], [8.765, 1.399, 12.221], [3.431, 10.082, 6.8], [10.021, 4.987, 6.041], [7.791, 7.989, 6.266], [2.642, 0.963, 6.436], [6.151, 4.342, 5.432], [6.517, 0.387, 7.75], [5.211, 7.352, 11.251], [0.127, 8.743, 12.176], [3.511, 9.742, 9.985], [4.797, 1.851, 10.928], [9.66, 3.036, 7.961], [7.284, 5.403, 10.242], [9.029, 7.041, 8.713], [10.364, 6.546, 6.181], [6.956, 3.012, 5.975], [6.589, 1.735, 8.636], [8.534, 3.008, 5.579], [9.867, 3.431, 6.386], [9.682, 4.942, 14.493], [7.136, 8.739, 12.884], [7.341, 9.453, 5.713], [6.002, 7.554, 24.603], [8.394, 9.303, 22.596], [3.194, 0.553, 24.551], [5.654, 3.992, 19.323], [5.673, 2.304, 22.792], [9.811, 0.55, 23.082], [6.002, 0.554, 24.604], [3.145, 9.304, 22.594], [0.289, 7.574, 19.407], [5.665, 4.233, 17.252], [1.488, 9.2, 18.897], [2.991, 2.363, 20.427], [0.206, 4.126, 19.034], [7.146, 9.303, 24.181], [1.749, 7.537, 20.802], [8.239, 2.306, 20.473], [4.56, 7.554, 23.077], [4.258, 9.28, 18.923], [2.933, 9.348, 20.401], [1.773, 4.062, 20.43], [6.746, 9.25, 18.948], [5.673, 5.803, 22.791], [3.144, 2.304, 22.594], [0.752, 0.55, 24.607], [3.144, 5.807, 22.595], [9.578, 0.558, 14.623], [8.442, 4.054, 24.556], [8.151, 5.799, 20.501], [1.898, 5.8, 24.182], [6.002, 4.054, 24.605], [0.423, 9.302, 22.794], [1.857, 2.777, 18.199], [7.147, 5.803, 24.182], [1.897, 2.301, 24.182], [1.156, 2.286, 15.388], [7.147, 2.302, 24.182], [0.752, 4.051, 24.61], [3.193, 4.053, 24.55], [4.292, 4.089, 20.936], [4.285, 7.559, 20.892], [8.394, 2.304, 22.597], [5.594, 7.585, 19.273], [1.596, 6.075, 18.649], [3.194, 7.554, 24.553], [9.81, 7.551, 23.082], [4.561, 4.054, 23.078], [4.34, 9.482, 15.265], [7.057, 4.038, 20.772], [4.386, 2.29, 19.027], [2.871, 5.82, 20.499], [0.422, 5.801, 22.795], [7.023, 0.556, 20.692], [5.278, 7.098, 17.032], [9.522, 7.555, 20.998], [0.422, 2.302, 22.797], [5.665, 0.546, 19.183], [4.305, 0.524, 20.888], [9.536, 0.47, 20.914], [0.754, 7.551, 24.606], [1.899, 9.3, 24.181], [9.81, 4.051, 23.083], [7.855, 3.228, 15.595], [8.443, 7.554, 24.556], [8.443, 0.552, 24.554], [6.994, 7.535, 20.778], [8.095, 9.273, 20.509], [4.562, 0.555, 23.079], [0.163, 0.354, 19.166], [5.672, 9.304, 22.791], [9.555, 4.097, 20.886], [8.394, 5.805, 22.597], [2.687, 4.577, 16.169], [9.0, 4.498, 15.856], [5.774, 3.025, 15.494], [2.346, 2.959, 16.532], [1.802, 0.73, 20.339], [0.916, 0.732, 12.354], [3.782, 2.198, 16.215], [2.77, 8.986, 14.738], [3.096, 6.332, 17.126], [2.541, 7.463, 15.327], [6.105, 0.431, 16.858], [7.968, 5.942, 16.423], [5.895, 10.334, 15.311], [0.306, 0.747, 15.602], [1.58, 9.942, 15.445], [6.263, 5.754, 16.513], [9.481, 9.174, 19.025], [10.216, 4.168, 17.052], [5.75, 5.226, 15.012], [4.17, 5.797, 18.97], [5.701, 1.162, 14.369], [10.471, 3.34, 12.33], [9.58, 5.889, 19.059], [10.295, 0.586, 17.186], [7.071, 9.303, 14.422], [6.737, 5.821, 18.961], [9.804, 2.289, 19.146]]}, "run_times": ["melt and quench of 2 cells with the learned potential PET-MAD, 64 runs (170 atoms): 2,165 to 5,495 s each on 4 vCPUs (AMD EPYC, Intel Xeon).", "r²SCAN relaxation, 128 runs (170 atoms): 115 to 897 s each on 16 vCPUs (AMD EPYC, Intel Xeon).", "HSE06 single point, 4 runs (170 atoms): 672 to 1,406 s each on 16 vCPUs (AMD EPYC, Intel Xeon)."]}